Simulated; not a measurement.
{"formula": "MgCrSF5", "space_group": "P1", "property": "Bader charges", "method": {"name": "r²SCAN+U (U = 1 eV on Cr), with Bader's analysis of the density", "program": "our DFT code", "known_error": "In our tests on over 100 crystals, our DFT code's and VASP's mean charges of an element differed by 0.01 e in the median, and by about 0.3 e at most, in perchlorates, where our DFT code's match a calculation with all the electrons."}, "notes": ["Sites are numbered by element in the order of the structure's list, and are given only where an element's atoms differ by 0.05 e or more.", "A Bader charge is not an oxidation state: in a salt it's usually smaller, and in an alloy it also counts how the atoms share the space.", "Our own script averages the atoms' charges, and gives any maximum of the density on a bond between two like atoms of a non-metal or metalloid to those atoms.", "The remaining notes are on the crystal's structure and ground state.", "In our tests on five chlorides and bromides, the gap in r²SCAN with a U was up to 1.5 eV too narrow. We have tested no fluoride, whose gap may be several eV too narrow.", "r²SCAN+U can choose the wrong magnetic order, or give one to a crystal that really has none."], "caution": "The crystal's structure or ground state is in some doubt; see the notes after the results.", "values": {"mean_charges_e": {"Mg": 1.79, "Cr": 2.05, "S": 0.02, "F": -0.77}, "charges_of_unlike_sites_e": {"S1": 0.09, "S2": -0.05, "F1": -0.79, "F2": -0.89, "F3": -0.8, "F4": -0.72, "F5": -0.71, "F6": -0.77, "F7": -0.8, "F8": -0.7, "F9": -0.8, "F10": -0.76}, "mean_basin_volumes_Å3": {"Mg": 5.1, "Cr": 8.4, "S": 32.4, "F": 17.0}}, "structure": {"cell": {"a": 5.731, "b": 8.431, "c": 7.938, "alpha": 110.9, "beta": 117.17, "gamma": 100.65}, "sites": [["Mg", "1a", 0, 0, 0], ["Mg", "1a", 0.1414, 0.6561, 1.0494], ["Cr", "1a", 0.8822, 0.9152, 0.2912], ["Cr", "1a", 1.053, 0.1669, 0.7433], ["S", "1a", 0.1394, 0.569, 0.5448], ["S", "1a", 0.2969, 0.4726, 0.3885], ["F", "1a", 0.2048, 0.045, 0.3039], ["F", "1a", 0.0317, 0.7738, 0.8862], ["F", "1a", 0.5423, 0.7764, 0.2521], ["F", "1a", 0.7645, 1.0285, 0.7418], ["F", "1a", 0.8732, 0.1465, 0.4618], ["F", "1a", 0.6818, 0.9138, 1.0248], ["F", "1a", 1.0523, 0.4026, 0.8754], ["F", "1a", 1.1125, 0.9633, 0.5928], ["F", "1a", 0.914, 0.6893, 0.1613], ["F", "1a", 1.2883, 0.1834, 1.0135]], "relaxed_in": "r²SCAN+U (U = 1 eV on Cr)", "starting_structure": "a calculated one from the Alexandria database"}, "ground_state": {"method": "r²SCAN+U", "program": "our DFT code", "energy_above_hull_meV_per_atom": 250, "magnetic_order": "antiferromagnetic"}, "notes_on_the_results": {"notes": ["The basins leave out 10% of the cell, where the density is under 0.001 electrons per bohr³.", "The remaining notes are on the crystal's structure and ground state.", "The crystal's relaxation moved far from the starting structure.", "Another structure of this formula, one from Alexandria in space group P-1, lies 65 meV per atom below the crystal."]}, "run_times": {"this_property": ["Our DFT code, r²SCAN+U single point with Bader charges (32 atoms, 75 k-points, spin-polarised): 1.9 min on 16 vCPUs (AMD EPYC)."]}}